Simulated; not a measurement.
{"formula": "CuP2Se", "space_group": "Pbca", "property": "point defect", "of": {"defect": "interstitial H"}, "method": {"name": "HSE06 supercell at one k-point, with the atoms held where r²SCAN+rVV10 left them after a search in PBEsol, and corrected for its size", "program": "VASP 6.6.1, with our DFT code for the band gap and the permittivities, and pydefect 0.10.1 for the correction", "known_error": "Hydrogen's levels were 0.09 eV from measured ones on average in eight semiconductors."}, "notes": ["Charges from +1 to −1 were calculated, in a supercell of 128 atoms whose images lie 12.9 Å apart. There, at one mean-value k-point, away from Γ, VASP relaxed 13 defect structures with PBEsol, and then, with r²SCAN+rVV10, the best at each charge that the defect held. A relaxation stops, often at its first step in the second functional, once it is predicted to gain under 4 meV more in the first or 8 meV in the second, and that gain is counted. One that runs out of steps may have up to 50 meV left. The size correction (after Kumagai and Oba) uses a static permittivity of 10.3 to 14.8 by axis.", "Only its likeliest places were calculated, so a lower one may have been missed. Only the nearest neighbours are listed, so longer bonds may be left out.", "The remaining notes are on the crystal's structure and ground state.", "r²SCAN+rVV10 puts Cu's and Ag's filled d levels too high, so such a compound's gap is typically 0.6 to 1.1 eV too narrow, and can close."], "caution": "Some of these results are doubtful; see the notes after them.", "values": {"host_band_gap_eV": 1.46, "stable_charges": [1, -1], "transition_levels": [{"charges": "+1/-1", "above_valence_band_eV": 0.68, "below_conduction_band_eV": 0.78}]}, "structure": {"cell": {"a": 5.596, "b": 6.492, "c": 16.638}, "sites": [["Cu", "8c", 0.1613, 0.0742, 0.1205], ["P", "8c", 0.1975, 0.7161, 0.4072], ["P", "8c", 0.1959, 0.52, 0.996], ["Se", "8c", 0.0095, 0.7447, 0.6807]], "relaxed_in": "r²SCAN+rVV10", "starting_structure": "a calculated one from the Materials Cloud three-dimensional crystals database, as copied in the data set Massive Atomic Diversity"}, "ground_state": {"method": "r²SCAN+rVV10", "program": "our DFT code", "energy_above_hull_meV_per_atom": 0, "magnetic_order": "none"}, "notes_on_the_results": {"notes": ["VASP then ran HSE06 on three of the defect's structures and on the perfect cell, with the atoms held. Those are the states that were stable in r²SCAN or might become so, and the hybrid hasn't tested any other charge. The valence-band top is the perfect cell's highest level, moved by r²SCAN's step from its k-point to the true top, and the gap of 1.5 eV is HSE06's by our DFT code.", "As the Fermi level rises through the gap, the defect's charge goes from +1 to −1. (+1/−1) lies 0.68 eV above the valence-band top and 0.78 eV below the conduction-band bottom. It takes more than one electron at once (negative U), and there the charge 0 lies 0.34 eV higher.", "Counting from the valence-band top, the study from r²SCAN+rVV10's energies, in the same gap, has (+1/−1) at 0.71 eV.", "At a charge of +1, it has 1 Se at 1.54 Å. At a charge of −1, it has 1 P at 1.43 Å.", "At a charge of −1 at least one starting structure didn't settle, or rearranged the whole cell, and is left out."]}, "run_times": {"this_property": ["Our DFT code, r²SCAN single point (32 atoms, 18 k-points): 38 s on 4 vCPUs (Intel Xeon).", "Our DFT code, r²SCAN single point (32 atoms, 72 k-points): 14 s on 16 vCPUs (AMD EPYC).", "Our DFT code, r²SCAN single point with band energies, 3 runs (32 atoms, 40 k-points): from 19 s (bands at 23 k-points) to 37 s (bands at 79 k-points) on 16 vCPUs (AMD EPYC), summing to 80 s.", "Our DFT code, HSE06 single point with band energies (32 atoms, 30 k-points, bands at 4 k-points): 69 min on 32 vCPUs (AMD EPYC).", "Our DFT code, r²SCAN single point with band energies (32 atoms, 36 k-points, bands at 4 k-points): 17 s on 16 vCPUs (AMD EPYC).", "Our DFT code, r²SCAN DFPT Γ-point phonons, permittivity and Born charges with their ground state (32 atoms, 40 k-points, further k-points of its own for the field's response): 4.0 min on 16 vCPUs (AMD EPYC).", "pydefect, finite-size charge corrections, 15 runs: 2 to 3 s each on 4 vCPUs, summing to 39 s.", "Its runs, timed or not, include those on the perfect crystal, and the semilocal search for the defect's structures."]}}